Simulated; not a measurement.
{"formula": "CaAl2As2O7", "space_group": "R32", "property": "dielectric response", "method": {"name": "r²SCAN perturbation theory, at 0 K", "program": "dft", "known_error": "In our tests against measurements, in r²SCAN, electronic permittivities of main-group and closed-shell compounds were typically 4% too high (65 crystals), and static ones under 20 were 4% off (85, mostly measured at room temperature)."}, "notes": ["The indices and the reflectance, at normal incidence, hold well below the gap and above the vibrations, and the polarisability is by Clausius and Mossotti's relation. A single permittivity is a mean over directions, and the single index and the reflectance follow from the mean electronic permittivity. The principal indices are listed lowest first, and the birefringence is their spread.", "Tensors have x along a and y in the plane of a and b, and a Born tensor is that of the atom at its site's listed position, with a row for each direction of the field. An element's sites are numbered in the structure's order.", "The listed frequencies are harmonic, at Γ and transverse, with each degenerate set given once. Stability away from Γ wasn't calculated.", "The static permittivity is for a cell that keeps its shape, so it leaves out any part from a piezoelectric strain.", "The remaining notes are on the crystal's structure and ground state.", "The gap in r²SCAN is typically 20 to 30% too narrow, by our tests."], "structure": {"cell": {"a": 5.112, "c": 22.973}, "sites": [["Ca", "3a", 0, 0, 0], ["Al", "6c", 0, 0, 0.4262], ["As", "6c", 0, 0, 0.2293], ["O", "3b", 0, 0, 0.5], ["O", "18f", 0.0134, 0.3859, 0.9352]], "relaxed_in": "r²SCAN", "starting_structure": "a calculated one from the Open Quantum Materials Database"}, "values": {"static_permittivity": 7.02, "electronic_permittivity": 3.03, "ionic_permittivity": 3.98, "refractive_index": 1.74, "principal_refractive_indices": [1.671, 1.776, 1.776], "birefringence": 0.104, "reflectance_below_the_gap": 0.073, "electronic_polarisability_Å3_per_formula_unit": 16.7, "static_permittivity_tensor": [[7.87, 0, 0], [0, 7.87, 0], [0, 0, 5.31]], "electronic_permittivity_tensor": [[3.15, 0, 0], [0, 3.15, 0], [0, 0, 2.79]], "born_charges_e": [{"site": "Ca", "mean": 2.56, "tensor": [[2.43, 0, 0], [0, 2.43, 0], [0, 0, 2.82]]}, {"site": "Al", "mean": 2.64, "tensor": [[2.81, 0.31, 0], [-0.31, 2.81, 0], [0, 0, 2.31]]}, {"site": "As", "mean": 2.45, "tensor": [[2.76, 0.08, 0], [-0.08, 2.76, 0], [0, 0, 1.83]]}, {"site": "O1", "mean": -1.89, "tensor": [[-1.63, 0, 0], [0, -1.63, 0], [0, 0, -2.4]]}, {"site": "O2", "mean": -1.81, "tensor": [[-2.04, -0.63, 0.33], [-0.71, -1.94, 0.73], [-0.02, 0.4, -1.45]]}], "infrared_active_frequencies_cm-1": [57, 133, 175, 224, 243, 249, 275, 288, 384, 396, 577, 595, 598, 700, 703, 772, 1047], "permittivity_that_each_adds": [0.12, 0.09, 1.31, 0.49, 0.03, 0.01, 0.13, 0.0, 0.22, 0.3, 0.18, 0.25, 0.28, 0.0, 0.52, 0.01, 0.05], "other_optical_frequencies_cm-1": [162, 303, 469, 730, 778], "highest_polar_longitudinal_frequency_cm-1": 1081}, "ground_state": {"method": "r²SCAN", "program": "dft", "energy_above_hull_meV_per_atom": 18, "magnetic_order": "none"}, "notes_on_the_results": {"notes": ["Of the 3.98 that the ions add to the mean permittivity, 1.31 comes from the vibration at 175 cm⁻¹ (kinetic energy 83% Ca and 12% O), 0.52 from that at 703 cm⁻¹ (69% O and 31% Al) and 0.49 from that at 224 cm⁻¹ (63% Ca and 28% O). The lowest vibration that adds 0.1 or more is at 57 cm⁻¹ (47% As, 40% O and 13% Al), and adds 0.12. The polar vibrations' mean frequency, weighted by what each adds and taken over inverse squares, is 196 cm⁻¹.", "The lowest optical vibration's kinetic energy is 47% As, 40% O and 13% Al, and the highest one's 79% O and 20% Al."]}, "run_times": {"this_property": ["r²SCAN DFPT Γ-point phonons, permittivity and Born charges with their ground state (12 atoms, 49 k-points, further k-points of its own for the field's response): 20 s on 16 vCPUs (AMD EPYC)."]}}